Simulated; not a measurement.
{"formula": "HfCr2", "space_group": "Cmcm", "property": "magnetic ground state among collinear orders", "method": {"name": "r²SCAN", "program": "dft", "known_error": "On metals of V to Ni other than oxides and halides in our tests, it told rightly whether a magnet has a net moment or is an antiferromagnet in 82 of 96, made strong magnets' net moments 14% too large on average, and gave moments to 13 of 22 that have no magnetic order. Its competing phases and elements may have used any of our builds. Put on one zero, their energies agreed within 0.13 meV per atom in nine of ten, but about one magnetic run in fifty ended in another state."}, "notes": ["The moments are spins alone, and a site's is that within a sphere whose radius is about 0.4 of its atom's shortest bond.", "A label such as Cr4 counts that element's sites, in the structure's order.", "The values with spin–orbit coupling rest on a further run, with no atom moved and the spins started along c. All the others leave it out.", "Moments that are too large can reverse the polarisation's sign, as they do in iron.", "r²SCAN puts the magnetic metals Cr, Fe and Co too low in energy beside many of their compounds, so one that has been made can seem unstable, most of all where that element is among its competing phases.", "In our tests r²SCAN made most magnetic metals' net moments too large, a few by over half. A weak moment can be several times too large, and even a large one may not be real."], "caution": "Some of these results are doubtful; see the notes after them.", "structure": {"cell": {"a": 5.241, "b": 8.635, "c": 16.711}, "sites": [["Hf", "8f", 0, 0.1489, 0.1561], ["Hf", "8f", 0, 0.4872, 0.0936], ["Cr", "4a", 0, 0, 0], ["Cr", "4c", 0, 0.6384, 0.25], ["Cr", "8d", 0.25, 0.25, 0], ["Cr", "8f", 0, 0.1833, 0.6248], ["Cr", "8g", 0.2486, 0.3959, 0.25]], "relaxed_in": "r²SCAN", "starting_structure": "a calculated one from the Materials Project"}, "values": {"magnetic_order": "ferrimagnetic", "kind_of_order_is_decided_in_this_method": true, "net_moment_μB_per_formula_unit": 0.06, "magnetisation_T": 0.014, "site_moments_μB": {"Cr4": -2.12, "Cr3": 2.12, "Cr1": -2.17, "Cr5": 2.24, "Cr2": -2.13}, "spin_polarisation_at_fermi_level_percent": -5, "with_spin_orbit": {"sizes_of_spin_moments_μB": {"Cr": {"from": 2.12, "to": 2.25}}, "net_spin_moment_μB_per_formula_unit": 0.07}, "without_it_on_the_same_k_points": {"sizes_of_spin_moments_μB": {"Cr": {"from": 2.12, "to": 2.25}}, "net_spin_moment_μB_per_formula_unit": 0.07}, "list_of_orders": [{"order": "the ground state's order (spins opposed in 2/3 of the Cr–Cr pairs at 2.51 Å, 2/3 at 2.56 Å and 2/3 at 2.58 Å)", "energy_meV_per_magnetic_atom": -43}, {"order": "spins opposed in 2/3 of the Cr–Cr pairs at 2.51 Å, 2/3 at 2.56 Å and 7/12 at 2.58 Å", "energy_meV_per_magnetic_atom": -33}, {"order": "spins opposed in 2/3 of the Cr–Cr pairs at 2.51 Å, 2/3 at 2.56 Å and half at 2.58 Å", "energy_meV_per_magnetic_atom": -24}, {"order": "spins opposed in 2/3 of the Cr–Cr pairs at 2.51 Å, all at 2.56 Å and 1/3 at 2.58 Å (0.7 to 2.0 μB on only 3/4 of the Cr)", "energy_meV_per_magnetic_atom": -6.1}, {"order": "spins opposed in none of the Cr–Cr pairs at 2.51 Å, half at 2.56 Å and all at 2.58 Å (0.6 to 1.9 μB on Cr)", "energy_meV_per_magnetic_atom": 0}]}, "ground_state": {"method": "r²SCAN", "program": "dft", "energy_above_hull_meV_per_atom": 99}, "notes_on_the_results": {"notes": ["By their coarse meshes of k-points, the list's energies can be several meV off.", "The polarisation is averaged over about 0.1 eV, and is negative since it favours the minority spin.", "The crystal's relaxation began in space group P6_3/mmc with 24 atoms in the primitive cell, and didn't keep that symmetry.", "Another structure of this formula, one from the Materials Project in space group Fd-3m, lies 14 meV per atom below the crystal.", "Spins are opposed in all of the Cr2–Cr5 pairs at 2.47 Å and in all of the Cr1–Cr3 pairs at 2.53 Å.", "This is the lowest state found from 78 collinear starts (one more did not converge). The list's distances and energies, per Cr, are from rougher runs with fewer k-points, on one structure from earlier in the search, far from the final one. With the two compared states relaxed and with the full k-points, this state lies 7.5 meV per Cr below the state that parallel spins led to. Some spins of a parallel start turned over by themselves, so there is no relaxed parallel state to compare with."]}}